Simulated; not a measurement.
{"formula": "Sn5As4P", "space_group": "I4/mmm", "property": "optical response and colour of a metal", "method": {"name": "r²SCAN", "program": "dft", "known_error": "In our tests on 21 metals, its reflectance near 633 nm missed the measured one by 4 percentage points in the median, but by 19 to 28 in copper, TiN and AuAl₂, and in an earlier test by 38 in VN."}, "notes": ["The spectrum is that of independent particles, without local fields or spin–orbit coupling. The free electrons' damping isn't calculated, but taken as 0.1 eV. The transitions between bands are smeared by 0.1 eV, and their lifetimes, which would smooth peaks and dips, are left out.", "A reflectance is a flat surface's at normal incidence, and the colour is that of its mirror reflection in daylight. They and ε are means over polarisations. The film is free-standing and has that mean ε, and the sunlight is AM1.5G. The sphere is far smaller than the wavelength, and a value for a range is a mean over photon energy.", "The lowest plasmon is taken as the first energy at which ε₁ rises through zero with an ε₂ under 2, or under 5 if that zero is sharp. The strongest peak of energy loss can lie far higher. Over 8 eV ε₁ often grazes zero, so the plasmon can be many eV wide, and another zero could have counted. Its energy hasn't been tested against measurement."], "values": {"unscreened_plasma_energy_of_free_electrons_eV": 8.4, "least_unscreened_plasma_energy_over_polarisations_eV": 7.9, "polarisation_of_plasmon_and_onset": "none, as they are those of the mean ε", "lowest_plasmon_eV": 16.1, "interband_onset_eV": null, "reflectance_percent": {"450 nm": 74, "550 nm": 76, "633 nm": 71, "650 nm": 70}, "permittivity_at_633_nm": {"ε1": -10, "ε2": 55}, "interband_ε2": {"0.5 eV": 10, "0.75 eV": 2.8, "1 eV": 1.4, "1.25 eV": 3.7, "1.5 eV": 19, "2 eV": 53, "3 eV": 16, "5 eV": 2.3}, "plasmonic_quality_−ε1/ε2_at_633_nm": 0.18, "colour_CIELAB": {"L*": 89, "a*": -2, "b*": 1, "C*": 2}, "sunlight_absorbed_by_an_opaque_piece_percent": 26, "daylight_through_a_10_nm_film_percent": 9, "width_of_hyperbolic_range_eV": 0.0, "absorption_of_a_small_sphere_in_water_um2_per_um3": {"400 to 700 nm": 7.0, "700 to 1350 nm": 4.6}, "mean_interband_ε2_from_800_to_2500_nm": 5.4}, "structure": {"cell": {"a": 4.042, "c": 28.532}, "sites": [["Sn", "2a", 0, 0, 0], ["Sn", "4e", 0, 0, 0.2005], ["Sn", "4e", 0, 0, 0.403], ["As", "4e", 0, 0, 0.0994], ["As", "4e", 0, 0, 0.3006], ["P", "2b", 0, 0, 0.5]], "relaxed_in": "r²SCAN", "starting_structure": "a calculated one from the Alexandria database"}, "ground_state": {"method": "r²SCAN", "program": "dft", "energy_above_hull_meV_per_atom": 37, "magnetic_order": "none"}, "notes_on_the_results": {"notes": ["The free electrons' plasma energy is 8.40 eV (8.6 across c and 7.9 along c). The mean ε₁ first rises through zero at 1.36 eV, but with an ε₂ of 8.9 that is too damped to count as a plasmon. The lowest zero that is sharp, or has little loss, is the plasmon at 16.10 eV.", "Up to 8 eV, the mean ε₂ of the transitions between bands has local peaks of 55 at 1.9 eV and 5.1 at 6.7 eV. It is already over 1 at 0.3 eV, the lowest energy that is looked at, so no onset is given. A clear window, in which it stays under 1 just above the plasmon, is looked for only where the plasmon lies under 5 eV.", "Between 0.5 and 5 eV, a small sphere of it in water absorbs with its most prominent peak at 1.33 eV, where its cross-section for each volume is 17 μm² per μm³ and ε is −3.0 + 8.0i for the polarisation that absorbs most. By 5 eV that cross-section has risen further, to 219. The sphere's plasmon needs ε₁ near −3.5 and a small ε₂."]}, "run_times": {"this_property": ["r²SCAN single point with independent-particle optics (10 atoms, 256 k-points, 128-point k-mesh for the optics, 136 bands, k·p interpolation between the k-points): 2.5 min on 4 vCPUs (AMD EPYC)."]}}